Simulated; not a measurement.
{"formula": "Sc4Zr3O12", "space_group": "P-1", "property": "lattice thermal conductivity", "of": {"temperature_K": 600}, "method": {"name": "the phonons' Boltzmann equation with three-phonon, four-phonon and isotope scattering, and wave-like tunnelling between branches, on forces from r²SCAN", "program": "The DFT code, phono3py 4.13 and FourPhonon 1.3, with our own scripts for the force constants", "known_error": "In our test of r²SCAN near 300 K on 7 crystals with such strongly damped phonons, it was typically a factor of 1.4 from the measured value, and mostly too low."}, "notes": ["The crystal is taken as perfectly ordered, and any mixing of its elements on one kind of site, as in a solid solution, would usually lower the conductivity, and greatly if their masses differ widely.", "The conductivity is a mean over directions, for the perfect lattice as it is at 0 K, whether or not that survives to this temperature.", "The force constants were fitted to the forces in 142 randomly displaced supercells, with Born charges found by perturbation theory with r²SCAN.", "The strongest bonds set the cubic forces' share, which says little of a loosely held atom.", "The carriers' medians are weighted by the heat that each mode carries, and that of the free path needn't be the product of the other two. These medians follow whichever modes still carry the heat, so more scattering can raise them.", "Branches are counted from the lowest at each wavevector.", "The phonons' mesh has 147 wavevectors, and a listed mode's share of the heat is that of all its equivalent wavevectors together. The modes nearest Γ also stand for the longer waves that the mesh misses, so their shares, and those of the lowest frequencies, depend on the mesh. The four-phonon rates are sampled at random, so the lifetime and share of a mode that is scattered mostly that way can be far off.", "Tunnelling between branches is in the conductivity, and is left out of the shares of the heat and of the medians.", "An element's sites are numbered in the order in which the structure lists them.", "Wavevectors q are in the reciprocal axes of the conventional cell.", "The remaining notes are on the crystal's structure and ground state.", "The gap in r²SCAN is typically 20 to 30% too narrow, by our tests."], "caution": "Some of these results are doubtful; see the notes after them.", "structure": {"cell": {"a": 6.165, "b": 6.194, "c": 12.251, "alpha": 99.39, "beta": 99.42, "gamma": 99.76}, "sites": [["Sc", "2i", 0.1051, 0.3227, 0.3192], ["Sc", "2i", 0.1071, 0.316, 0.821], ["Sc", "2i", 0.1778, 0.8586, 0.9456], ["Sc", "2i", 0.3626, 0.3954, 0.5938], ["Zr", "2i", 0.1855, 0.8587, 0.4435], ["Zr", "2i", 0.3605, 0.3882, 0.0946], ["Zr", "2i", 0.4937, 0.9958, 0.7513], ["O", "2i", 0.0744, 0.1766, 0.4599], ["O", "2i", 0.0807, 0.4291, 0.1596], ["O", "2i", 0.078, 0.4167, 0.659], ["O", "2i", 0.0834, 0.1807, 0.9618], ["O", "2i", 0.176, 0.8991, 0.7785], ["O", "2i", 0.1806, 0.9059, 0.2806], ["O", "2i", 0.3216, 0.5825, 0.4637], ["O", "2i", 0.3227, 0.5817, 0.9637], ["O", "2i", 0.4047, 0.0599, 0.0881], ["O", "2i", 0.4131, 0.0604, 0.5883], ["O", "2i", 0.4364, 0.326, 0.2886], ["O", "2i", 0.4405, 0.317, 0.7994]], "relaxed_in": "r²SCAN", "starting_structure": "a calculated one from the Materials Project"}, "values": {"conductivity_W_per_m_K": 2.3, "conductivity_by_axis_W_per_m_K": {"a": 2.2, "b": 2.3, "c": 2.2}, "principal_conductivities_W_per_m_K": [2.1, 2.2, 2.6], "isotopically_pure_conductivity_W_per_m_K": 2.3, "conductivity_in_100_nm_grains_W_per_m_K": 2.1, "conductivity_by_axis_within_one_100_nm_grain_W_per_m_K": {"a": 2.0, "b": 2.1, "c": 2.0}, "frequency_below_which_heat_is_carried_in_100_nm_grains_cm-1": {"50%": 67, "90%": 294}, "percent_of_heat_by_the_lowest_three_branches_in_100_nm_grains": 63, "lattice_thermal_diffusivity_mm2_per_s": 0.7, "isochoric_heat_capacity_MJ_per_m3_K": 3.27, "heat_carriers": {"median_free_path_nm": 14, "median_speed_km_per_s": 4.4, "median_lifetime_ps": 3.0, "percent_of_heat_capacity_that_carries_half_the_heat": 0.18}, "frequency_below_which_heat_is_carried_cm-1": {"50%": 59, "90%": 247}, "percent_of_heat_by_frequency_cm-1": {"0 to 50": 38, "50 to 100": 39, "100 to 150": 7, "150 to 200": 3, "200 to 250": 3, "250 to 300": 2, "300 to 350": 2, "350 to 400": 2, "over 400": 4}, "percent_of_heat_by_branch": {"1": 16, "2": 40, "3": 14, "4": 6, "5": 3, "6": 2, "7 to 114": 19}, "modes_that_carry_the_most_heat": [{"branch": 2, "at": "q = (1/7, 0, 0)", "equivalent_wavevectors": 2, "frequency_cm-1": 38, "speed_km_per_s": 4.7, "lifetime_ps": 18, "percent_of_heat": 7.7}, {"branch": 2, "at": "q = (0, 1/7, 0)", "equivalent_wavevectors": 2, "frequency_cm-1": 37, "speed_km_per_s": 4.7, "lifetime_ps": 17, "percent_of_heat": 7.4}, {"branch": 2, "at": "q = (0, 0, 1/3)", "equivalent_wavevectors": 2, "frequency_cm-1": 43, "speed_km_per_s": 4.6, "lifetime_ps": 11, "percent_of_heat": 5.8}, {"branch": 3, "at": "q = (0, 1/7, 0)", "equivalent_wavevectors": 2, "frequency_cm-1": 60, "speed_km_per_s": 7.2, "lifetime_ps": 3.9, "percent_of_heat": 4.0}, {"branch": 2, "at": "q = (1/7, −1/7, 0)", "equivalent_wavevectors": 2, "frequency_cm-1": 47, "speed_km_per_s": 4.6, "lifetime_ps": 9.4, "percent_of_heat": 3.9}, {"branch": 2, "at": "q = (1/7, 0, −1/3)", "equivalent_wavevectors": 2, "frequency_cm-1": 51, "speed_km_per_s": 4.5, "lifetime_ps": 7.8, "percent_of_heat": 3.7}, {"branch": 2, "at": "q = (0, 1/7, −1/3)", "equivalent_wavevectors": 2, "frequency_cm-1": 52, "speed_km_per_s": 4.4, "lifetime_ps": 8.1, "percent_of_heat": 3.6}, {"branch": 3, "at": "q = (1/7, 0, 0)", "equivalent_wavevectors": 2, "frequency_cm-1": 59, "speed_km_per_s": 6.9, "lifetime_ps": 3.2, "percent_of_heat": 3.0}], "heat_capacity_weighted_anharmonic_linewidth_percent_of_frequency": 7.7, "cubic_forces_at_classical_thermal_displacements_percent_of_harmonic": 19, "four_phonon_percent_of_heat_carrying_phonons_scattering": 24, "tunnelling_percent_of_conductivity": 53}, "ground_state": {"method": "r²SCAN", "program": "dft", "energy_above_hull_meV_per_atom": 20, "magnetic_order": "none"}, "notes_on_the_results": {"notes": ["The direction of the lowest principal value lies 41° from a.", "The conductivity would be 18% higher without four-phonon scattering, and unchanged in the relaxation-time approximation.", "Our own correction for the longest sound waves, which phono3py's mesh samples poorly, gives 11% of the conductivity.", "The grains' walls are taken to scatter every phonon. The conductivity in grains includes 1.2 W/(m K) of tunnelling, which was calculated again with the walls' scattering added to the modes' widths. The values by axis within one grain include tunnelling.", "Tunnelling isn't calculated again for the mean values without four-phonon scattering and with one isotope of each element, but is held at 1.2 W/(m K).", "By the fitted force constants, the lowest optical mode at Γ is 101 cm⁻¹, with 51% of its kinetic energy on Zr (22% on Zr3 and 17% on Zr2), 26% on Sc and 23% on O; and the lowest mode of the waves that double the cell, at q = (0, 0, 1/2), is 55 cm⁻¹, with 44% of its kinetic energy on Zr (26% on Zr2 and 15% on Zr3), 29% on O and 27% on Sc (12% on Sc3). A mode can be low because its atoms are heavy, so these shares needn't show which atom is held most loosely.", "At 600 K its phonons are strongly damped. Heat then also shifts their frequencies, which is left out, and can change the value by a third or more.", "A separate calculation of its harmonic spectrum, by frozen waves, found no imaginary mode at its own wavevectors."]}, "run_times": {"this_property": ["Drawing of randomly displaced supercells: 8 s on 4 vCPUs (AMD EPYC).", "r²SCAN single point, 146 runs: from 6 s (114 atoms, 2 k-points) to 41 s (190 atoms, 2 k-points) on 16 vCPUs, summing to 43 min.", "r²SCAN DFPT permittivity and Born charges with their ground state (38 atoms, 24 k-points, further k-points of its own for the field's response): 33 s on 16 vCPUs (AMD EPYC).", "phono3py and FourPhonon, phonon Boltzmann transport with three-phonon scattering and randomly sampled four-phonon processes, after a fit of force constants to given forces (38 atoms, 147 three-phonon q-points): 47 min on 32 vCPUs (AMD EPYC).", "Together these used 37 vCPU-hours."]}}